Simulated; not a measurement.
{"formula": "Na2MgPaS4", "space_group": "P2/m", "property": "orbital make-up of the electronic states", "method": {"name": "r²SCAN, with Löwdin's projections of the states", "program": "our DFT code", "known_error": "In our tests on 61 crystals, our DFT code and VASP agreed within 0.05 eV on a centre and 1 point on a share nine times in ten, but another choice of orbitals often changes a share by 10 to 60% of itself, and typically moves a centre by 0.1 eV, or by 0.3 for an early metal's d and 0.7 for a metal's p."}, "notes": ["Our DFT code projects the states on free atoms' orbitals, made orthogonal by Löwdin's method, and our own script averages over energy, so counts and shares are approximate.", "A shell's centre is the mean energy of the middle 80% of its filled states, over all its element's atoms, and its marks are the means around their 10% and 90% points. Its count includes its share of the bonds, so a formally empty shell has one too.", "Energies are from the valence-band top, and states are counted down to −12 eV, or −17 for Pa 6d and S 3p. A shell may have gaps between its marks, so its centre is a mean and needn't be a level. Weight in a distant band can pull a mark far out, and the centre too.", "In reality the 5f states of Pa are much changed by spin–orbit coupling and by correlation, which are left out, so their figures are only a rough guide.", "The shares of the highest filled and the lowest empty state are means over any states that are degenerate with them. Those within 0.3 eV can differ, since a flatter band nearby can outweigh that state.", "The rest of the states lies in shells that aren't named, such as most elements' outer s, or in no orbital, as between the atoms. Most metals' empty p shells aren't projected on, so their neighbours' counts and shares take in part of that weight.", "The d shell of Pa is wide enough to take in part of the neighbours' states, so its weight in the filled states can be too high.", "The remaining notes are on the crystal's structure and ground state.", "Few compounds of Pa have been made, so a missing competing phase is likelier than usual.", "A partly filled 5f shell has several states in r²SCAN, and a calculation can end in one that is up to 0.1 eV per atom above the lowest, with another gap and another ranking of the magnetic orders.", "r²SCAN puts the filled 5f levels of protactinium too high and the empty ones too low, so the real gap may be much wider than r²SCAN's.", "r²SCAN can choose the wrong magnetic order, or give one to a crystal that really has none."], "caution": "The crystal's structure or ground state is in some doubt; see the notes after the results.", "values": {"filled_shells": {"Pa 6d": {"electrons_per_atom": 2.7, "centre_eV": null, "lower_mark_eV": null, "upper_mark_eV": -2.3}, "Pa 5f": {"electrons_per_atom": 1.7, "centre_eV": -2.4, "lower_mark_eV": -4.4, "upper_mark_eV": -0.6}, "S 3p": {"electrons_per_atom": 4.9, "centre_eV": -4.06, "lower_mark_eV": -5.5, "upper_mark_eV": -3.0}}, "shares_within_0.3_eV_of_the_valence_band_top_percent": {"Pa 6d": 56, "Pa 5f": 22, "S 3p": 13, "the rest": 9}, "shares_within_0.3_eV_of_the_conduction_band_bottom_percent": {"Pa 5f": 91, "S 3p": 4, "Pa 6d": 2, "the rest": 3}, "shares_of_the_highest_filled_state_percent": {"Pa 6d": 72, "S 3p": 15, "Pa 5f": 2, "the rest": 11}, "shares_of_the_lowest_empty_state_percent": {"Pa 5f": 96, "S 3p": 1, "the rest": 2}}, "structure": {"cell": {"a": 6.706, "b": 3.876, "c": 7.025, "beta": 108.33}, "sites": [["Na", "1a", 0, 0, 0], ["Na", "1e", 0.5, 0.5, 0], ["Mg", "1f", 0, 0.5, 0.5], ["Pa", "1g", 0.5, 0, 0.5], ["S", "2m", 0.2353, 0, 0.7177], ["S", "2n", 0.2495, 0.5, 0.2663]], "relaxed_in": "r²SCAN", "starting_structure": "a calculated one from the Alexandria database"}, "ground_state": {"method": "r²SCAN", "program": "our DFT code", "energy_above_hull_meV_per_atom": 36, "magnetic_order": "antiferromagnetic", "kind_of_order_is_decided_in_this_method": false}, "notes_on_the_results": {"notes": ["Part of Pa 6d lies far down, among the s bands, which pull its lower mark down to −13.9 eV, and can pull its centre too, which comes out at −6.06 eV, so neither is given as a value.", "The remaining notes are on the crystal's structure and ground state.", "The ground state's moments on protactinium are the spins alone, without the orbital moments that spin–orbit coupling brings. The real moments on protactinium, and their order, may be quite different, or they may vanish.", "The magnetic order is undecided, since the lowest states are too close to rank with confidence."]}, "run_times": {"this_property": ["Our DFT code, r²SCAN single point with density of states (16 atoms, 162 k-points, 630-point k-mesh for the density of states, spin-polarised): 81 s on 16 vCPUs (Intel Xeon)."]}}